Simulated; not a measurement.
{"formula": "Ca4Bi2N", "space_group": "I4/mmm", "property": "electric field gradients and quadrupole couplings", "method": {"name": "r²SCAN+rVV10", "program": "dft", "known_error": "In our tests on 74 crystals, 83 quadrupole couplings of various elements lay typically 10% from the measured ones, and within 25% four times in five, though small ones can be far off."}, "notes": ["Spin–orbit coupling is left out, which can move the gradients at and beside Bi. In our tests it moved some heavy elements' by next to nothing, and Bi's in Bi₂Se₃ by over half."], "caution": "Some of these results are doubtful; see the notes after them.", "structure": {"cell": {"a": 4.806, "c": 16.148}, "sites": [["Ca", "4c", 0, 0.5, 0], ["Ca", "4e", 0, 0, 0.1553], ["Bi", "4e", 0, 0, 0.3571], ["N", "2a", 0, 0, 0]], "relaxed_in": "r²SCAN+rVV10", "starting_structure": "a calculated one from the Alexandria database"}, "values": {"sites": null}, "ground_state": {"method": "r²SCAN+rVV10", "program": "dft", "energy_above_hull_meV_per_atom": 56, "magnetic_order": "none"}, "notes_on_the_results": {"notes": ["The gradients are for atoms at rest. Vzz is the tensor's principal value of largest size, in 10²¹ V/m², and η its asymmetry. C_Q is the size of eQVzz/h, for ²⁰⁹Bi, which has spin 9/2 and Q = −422 mb (arXiv:2503.19488). A site's number counts its element's sites in the structure's order. None is given as a value, since a gradient at Bi didn't settle.", "The gradient at Bi didn't settle, since its Vzz of about −1.88 changes by 0.82 on a coarser mesh of k-points.", "Vzz at other sites: Ca1 −8.09, Ca2 −3.38, N +1.23.", "At another element's site that isn't called unsure, a coarser mesh of k-points may change the gradient by up to a quarter, or by 0.04 × 10²¹ V/m² where it is small."]}, "run_times": {"this_property": ["r²SCAN+rVV10 single point with electric field gradients, 2 runs (7 atoms, 800 eV cutoff): 17 s (1,125 k-points) and 25 s (2,304 k-points) on 16 vCPUs (AMD EPYC)."]}}